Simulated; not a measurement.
{"formula": "Cd(HF)(AsF6)2", "space_group": "P2_1/c", "property": "point defect", "of": {"defect": "F vacancy", "site_is_one_of": [["F", "4e", 0.0476, 0.2249, 0.0756], ["F", "4e", 0.0487, 0.5252, 0.176], ["F", "4e", 0.1054, 0.2588, 0.8166], ["F", "4e", 0.1063, 0.5118, 0.4203], ["F", "4e", 0.1485, 0.0214, 0.2054], ["F", "4e", 0.1502, 0.7341, 0.3126], ["F", "4e", 0.2402, 0.0773, 0.5381], ["F", "4e", 0.3452, 0.723, 0.1569], ["F", "4e", 0.3497, 0.0654, 0.8178], ["F", "4e", 0.3896, 0.5407, 0.5676], ["F", "4e", 0.3954, 0.2069, 0.2201], ["F", "4e", 0.4582, 0.5799, 0.807], ["F", "4e", 0.4621, 0.253, 0.9587]]}, "method": {"name": "HSE06 supercell at one k-point, with the atoms held where r²SCAN left them after a search in PBEsol, and corrected for its size", "program": "VASP 6.6.1, with our DFT code for the band gap and the permittivities, and pydefect 0.10.1 for the correction", "known_error": "Seven anion vacancies' levels were 0.5 eV from measured ones on average."}, "notes": ["The remaining notes are on the crystal's structure and ground state.", "The gap of a halide in r²SCAN is typically 25 to 35% too narrow, by our tests."], "caution": "Some of these results are doubtful; see the notes after them.", "values": {"host_band_gap_eV": 6.99, "stable_charges": [1, 0, -1], "transition_levels": [{"charges": "+1/0", "above_valence_band_eV": 4.47, "below_conduction_band_eV": 2.52}, {"charges": "0/-1", "above_valence_band_eV": 4.79, "below_conduction_band_eV": 2.2}]}, "structure": {"cell": {"a": 9.411, "b": 9.345, "c": 10.562, "beta": 104.02}, "sites": [["Cd", "4e", 0.2571, 0.1718, 0.0111], ["As", "4e", 0.0036, 0.6252, 0.2986], ["As", "4e", 0.4919, 0.6667, 0.6766], ["H", "4e", 0.1876, 0.036, 0.5941], ["F", "4e", 0.0476, 0.2249, 0.0756], ["F", "4e", 0.0487, 0.5252, 0.176], ["F", "4e", 0.1054, 0.2588, 0.8166], ["F", "4e", 0.1063, 0.5118, 0.4203], ["F", "4e", 0.1485, 0.0214, 0.2054], ["F", "4e", 0.1502, 0.7341, 0.3126], ["F", "4e", 0.2402, 0.0773, 0.5381], ["F", "4e", 0.3452, 0.723, 0.1569], ["F", "4e", 0.3497, 0.0654, 0.8178], ["F", "4e", 0.3896, 0.5407, 0.5676], ["F", "4e", 0.3954, 0.2069, 0.2201], ["F", "4e", 0.4582, 0.5799, 0.807], ["F", "4e", 0.4621, 0.253, 0.9587]], "relaxed_in": "r²SCAN", "starting_structure": "a measured one from the Crystallography Open Database"}, "ground_state": {"method": "r²SCAN", "program": "our DFT code", "energy_above_hull_meV_per_atom": 0, "magnetic_order": "none"}, "notes_on_the_results": {"notes": ["From another starting structure this defect rearranged the whole cell, so a lower form exists, its energies are upper limits, and its levels may be wrong.", "Charges from +1 to −1 were calculated, in a supercell of 68 atoms whose images lie 9.3 Å apart. There, at one mean-value k-point, away from Γ, VASP relaxed seven defect structures with PBEsol, and then, with r²SCAN, the best at each charge that the defect held. A relaxation stops, often at its first step in the second functional, once it is predicted to gain under 4 meV more in the first or 8 meV in the second, and that gain is counted. One that runs out of steps may have up to 50 meV left. The size correction (after Kumagai and Oba) uses a static permittivity taken as 4.4 to 8.2 by axis. In our DFT code's perturbation theory with r²SCAN a polar vibration is too near zero in frequency to fix the permittivity, and that vibration is taken as real and very soft. Of the 13 sites that F has, only three were calculated.", "VASP then ran HSE06 on three of the defect's structures and on the perfect cell, with the atoms held. Those are the states that were stable in r²SCAN or might become so, and the hybrid hasn't tested any other charge. The valence-band top is the perfect cell's highest level, moved by r²SCAN's step from its k-point to the true top, and the gap of 7.0 eV is HSE06's by our DFT code.", "As the Fermi level rises through the gap, the defect's charge goes from +1 to 0, then −1. (+1/0) lies 4.47 eV above the valence-band top and 2.52 eV below the conduction-band bottom. (0/−1) lies 4.79 eV above the valence-band top and 2.20 eV below the conduction-band bottom.", "Counting from the valence-band top, the study from r²SCAN's energies, in the same gap, has (+1/0) at 4.37 eV; (0/−1) at 4.81 eV.", "At a charge of +1, its nearest As (at first 1.70 Å away) moves about 0.35 Å outwards. At a charge of 0, with one unpaired electron and 57% of the atoms' spin on one As and one F, its nearest As (at first 1.70 Å away) moves about 0.05 Å inwards. At a charge of −1, its nearest As (at first 1.70 Å away) moves about 0.25 Å inwards.", "It didn't settle on every site, so a lower one may have been missed.", "HSE06 often makes so wide a gap too narrow, by a few tenths of an eV or, in the widest, by over 2 eV, so levels may lie further from one edge or both than is given, and one just inside the true gap may be missed."]}, "run_times": {"this_property": ["Our DFT code, r²SCAN single point (68 atoms, 12 k-points): 10 s on 16 vCPUs (AMD EPYC).", "Our DFT code, HSE06 single point with band energies (68 atoms, 6 k-points, bands at 1 k-point): 4.4 min on 32 vCPUs (Intel Xeon).", "Our DFT code, r²SCAN single point with band energies (68 atoms, 3×3×3 k-mesh, bands at 4 k-points): 13 s on 16 vCPUs (AMD EPYC).", "Our DFT code, r²SCAN DFPT Γ-point phonons, permittivity and Born charges with their ground state (68 atoms, 12 k-points, further k-points of its own for the field's response): 5.4 min on 16 vCPUs (AMD EPYC).", "pydefect, finite-size charge corrections, 8 runs: 2 to 4 s each on 4 vCPUs (AMD EPYC), summing to 22 s.", "Its runs, timed or not, include those on the perfect crystal, and the semilocal search for the defect's structures."]}}